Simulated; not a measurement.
{"formula": "NiGa2SnO6", "space_group": "R3", "property": "band gap and magnetic moments under pressure", "method": {"name": "r²SCAN+U (U = 2.4 eV on Ni), from cells of slightly less and more volume with the shape and atoms relaxed, at 0 K", "program": "dft", "known_error": "In our tests of r²SCAN on nine mostly stiff crystals without moments, the gap's dE/d ln V was on average 1.0 eV from the measured one and its dE/dP 7 meV per GPa, though a soft crystal's error per GPa can be many times that, and those tests say nothing of a magnet's slopes."}, "notes": ["The slopes leave out spin–orbit coupling, which can change them.", "The remaining notes are on the crystal's structure and ground state.", "In our tests on oxides of divalent Mn or Ni, the gap in r²SCAN with a U was mostly too narrow, by up to 1.8 eV.", "r²SCAN+U can choose the wrong magnetic order, or give one to a crystal that really has none."], "values": {"gap_slope_with_pressure_meV_per_GPa": 26.2, "gap_slope_with_log_volume_eV": -5.33, "least_direct_gap_slope_with_log_volume_eV": -5.34, "log_moment_slope_with_log_volume": -0.01, "hydrostatic_bulk_modulus_GPa": 203}, "structure": {"cell": {"a": 5.116, "c": 13.731}, "sites": [["Ni", "3a", 0, 0, 0], ["Ga", "3a", 0, 0, 0.2107], ["Ga", "3a", 0, 0, 0.7065], ["Sn", "3a", 0, 0, 0.4978], ["O", "9b", 0.0384, 0.3548, 0.7702], ["O", "9b", 0.0421, 0.6845, 0.2697]], "relaxed_in": "r²SCAN+U (U = 2.4 eV on Ni)", "starting_structure": "a calculated one from the Alexandria database"}, "ground_state": {"method": "r²SCAN+U", "program": "dft", "energy_above_hull_meV_per_atom": 76, "band_gap_eV": 2.51, "band_gap_with_spin_orbit_eV": 2.51, "magnetic_order": "antiferromagnetic"}, "notes_on_the_results": {"notes": ["With 2% less and more volume (steps of 0.02 in ln V), and the shape and atoms relaxed, in the same magnetic order, the pressure changes by +4.25 and −3.87 GPa, which is a bulk modulus of 203 GPa. Each 1% of volume changes a by 0.29% and c by 0.42%.", "The r²SCAN+U gap changes by +106 meV when squeezed and by −108 meV when stretched, so dE/d ln V is −5.33 eV and dE/dP is 26.2 meV per GPa.", "The least direct gap changes by +106 meV when squeezed and by −108 meV when stretched, so its dE/d ln V is −5.34 eV and its dE/dP is 26.3 meV per GPa.", "The integral of the spin density's size, which is 0.21 μB per atom, changes by +0.02% when squeezed and by −0.03% when stretched, so d ln m/d ln V is −0.01."]}, "run_times": {"this_property": ["r²SCAN+U relaxation in a fixed cell, 5 runs (20 atoms, 242 k-points, spin-polarised): from 25 s (2 steps) to 43 s (5 steps) on 16 vCPUs (AMD EPYC), summing to 2.8 min.", "r²SCAN+U single point with band energies, 3 runs (20 atoms, 242 k-points, bands at 33 k-points, spin-polarised): 21 to 25 s each on 16 vCPUs (AMD EPYC), summing to 67 s.", "Together these used 63 vCPU-minutes."]}}